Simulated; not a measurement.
{"formula": "LaPd3Al5", "space_group": "Cmcm", "property": "relaxed structure and formation energy", "method": {"name": "r²SCAN", "program": "dft", "known_error": "On alloys and other crystals with few anions or none in our tests, it missed measured formation enthalpies by 0.05 eV per atom and volumes by 1.5% on average. Its competing phases and elements may have used any of our builds. Put on one zero, their energies agreed within 0.13 meV per atom in nine of ten, but about one magnetic run in fifty ended in another state."}, "notes": ["A learned potential took the relaxation's first steps, and DFT finished it. No distortion of lower symmetry was looked for, except any that an order of spins or orbitals brings, so the crystal may be unstable against one.", "The hull is built from a list of measured and predicted phases of these elements, in the same method. Most of those were relaxed by a learned potential and then loosely by DFT, which in a few left the potential's cell as it was.", "In our tests the cohesive energies of 22 transition metals missed by 0.4 eV per atom on average, and a compound carries its elements' errors in proportion.", "The states at the Fermi level are averaged over about 0.1 eV.", "A label such as Pd1 counts that element's sites, in the structure's order.", "The formation energy is relative to double hcp La, fcc Pd (ferromagnetic in r²SCAN, unlike the real metal; the moments lower that metal by about 10 meV per Pd atom) and fcc Al.", "Our list of phases has no other structure of this formula, so none was compared."], "structure": {"cell": {"a": 4.116, "b": 12.838, "c": 12.607}, "sites": [["La", "4c", 0, 0.1662, 0.25], ["Pd", "4c", 0, 0.8775, 0.25], ["Pd", "8f", 0, 0.39, 0.5396], ["Al", "4a", 0, 0, 0], ["Al", "8f", 0, 0.2003, 0.5626], ["Al", "8f", 0, 0.4448, 0.1494]], "relaxed_in": "r²SCAN", "before_relaxation": {"source": "a calculated one from the Alexandria database", "space_group": "Cmcm", "cell": {"a": 4.134, "b": 12.93, "c": 12.657}, "sites": [["La", "4c", 0, 0.1668, 0.25], ["Pd", "4c", 0, 0.8755, 0.25], ["Pd", "8f", 0, 0.39, 0.5425], ["Al", "4a", 0, 0, 0], ["Al", "8f", 0, 0.2001, 0.5622], ["Al", "8f", 0, 0.4426, 0.1491]]}}, "values": {"formation_energy_eV_per_atom": -0.774, "energy_above_hull_meV_per_atom": 62, "cohesive_energy_eV_per_atom": 4.57, "band_gap_eV": 0.0, "states_at_fermi_level_per_eV_per_atom": 0.38, "unenhanced_sommerfeld_coefficient_mJ_per_K2_per_mol_of_atoms": 0.9, "density_g_per_cm3": 5.91, "volume_Å3_per_atom": 18.5, "magnetic_order": "none", "dimensions_of_bonding": 3, "is_polar": false, "nearest_neighbours_Å": {"Pd–Al": 2.45, "La–Pd": 3.4}, "neighbours": {"La": "7 Pd (2 at 3.40, 4 at 3.43 and 1 at 3.71 Å), 14 Al at 3.57 to 3.97 Å and 2 La at 4.12 Å", "Pd1": "6 Al (2 at 2.56 and 4 at 2.57 Å) and 3 La (2 at 3.40 and 1 at 3.71 Å) [2 more Al at 3.52 Å]", "Pd2": "7 Al at 2.45 to 2.69 Å, 1 Pd at 3.00 Å and 2 La at 3.43 Å", "Al1": "4 Pd at 2.55 Å, 6 Al (2 at 2.69 and 4 at 2.88 Å) and 2 La at 3.81 Å [2 more Pd at 3.52 Å]", "Al2": "4 Pd (1 at 2.45, 1 at 2.56 and 2 at 2.69 Å), 5 Al (1 at 2.69, 2 at 2.89 and 2 at 2.98 Å) and 2 La at 3.57 Å", "Al3": "4 Pd (1 at 2.49, 1 at 2.53 and 2 at 2.57 Å), 5 Al (1 at 2.54, 2 at 2.88 and 2 at 2.98 Å) and 3 La (2 at 3.73 and 1 at 3.79 Å)"}, "lowest_mixture_of_other_formulas": [{"formula": "La2Pd9Al16", "space_group": "Immm", "share_of_atoms": 0.6, "formation_energy_eV_per_atom": -0.808, "structure_is_by_analogy": true}, {"formula": "LaPd2Al3", "space_group": "P6/mmm", "share_of_atoms": 0.4, "formation_energy_eV_per_atom": -0.877, "structure_is_from": "the Materials Project"}], "energy_above_that_mixture_meV_per_atom": 62}, "notes_on_the_results": {"notes": ["No lower state came from starting with parallel spins."]}, "run_times": {"relaxation_and_ground_state": ["The learned potential PET-MAD, first guess at the structure, which DFT may not use (18 atoms): 12 s on 4 vCPUs (AMD EPYC).", "r²SCAN single point, 2 runs (18 atoms): 10 s (96 k-points, light settings) and 18 s (40 k-points, spin-polarised) on 4 vCPUs (AMD EPYC).", "r²SCAN single point, 3 runs (18 atoms): from 11 s (96 k-points, spin-polarised, light settings) to 14 s (288 k-points) on 16 vCPUs (AMD EPYC), summing to 39 s.", "r²SCAN relaxation (18 atoms, 108 k-points, 5 steps): 15 s on 16 vCPUs (AMD EPYC).", "r²SCAN single point with band energies (18 atoms, 180 k-points, bands at 124 k-points): 17 s on 16 vCPUs (AMD EPYC).", "Together these used 22 vCPU-minutes."]}}